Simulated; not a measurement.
{"series": "Loss of CF3 from MCp2(CF3) as a radical, in the gas", "what_changes": "the central atom, M", "about": "These values are gathered from the members' own records, and the series may have further members that aren't given here. A pair of members is compared in the methods that have both. The methods disagree on it if two put it in opposite orders, each by more than any stated margin, and it's otherwise too close to tell if one is within that margin. Signs are counted likewise. A percentage is null where the mean size is within the margin. Agreement between methods doesn't show that they're right.", "quantities": [{"quantity": "the reaction's enthalpy at 298 K, in kJ/mol", "methods_and_checks": ["Single points, in Gaussian bases, on PBE0-D3(BJ) structures, with shared vibrational and spin–orbit terms. CCSD(T) is in a triple-zeta basis, with MP2's correction to quadruple zeta. A member may never have been made. The check that follows covers only the members that are marked as within it. On 30 measured transition metals' bond enthalpies (nearly all to F, Cl or methyl, and none of them to Zr or Hf), ωB97M-V is off by a mean of 18 kJ/mol (4.8%), and passes the marks that were set beforehand."], "members": [{"member": "ScCp2(CF3)", "ωB97M-V": 330.0, "PBE0-D3(BJ)": 297.9, "r²SCAN-D4": 312.9, "ωB97M(2)": 338.2, "CCSD(T)": 341.2}, {"member": "YCp2(CF3)", "note": "The DFT code warned of YCp2 in CCSD(T) (large singles), so that method's value is less sure.", "ωB97M-V": 381.9, "PBE0-D3(BJ)": 338.7, "r²SCAN-D4": 347.3, "ωB97M(2)": 364.6, "CCSD(T)": 370.0}, {"member": "LaCp2(CF3)", "note": "CCSD(T) is unsure for LaCp2, whose T1 diagnostic is 0.070.", "ωB97M-V": 358.0, "PBE0-D3(BJ)": 312.6, "r²SCAN-D4": 314.9, "ωB97M(2)": 341.7, "CCSD(T)": 347.5}], "agreement": {"margin": 4.0, "all methods": {"on_each_member's_sign": {"agree": 3, "disagree": 0}, "on_each_pair's_order": {"agree": 2, "disagree": 0, "too_close_to_tell": 1}}, "PBE0-D3(BJ) against ωB97M-V": {"on_each_member's_sign": {"agree": 3, "disagree": 0}, "on_each_pair's_order": {"agree": 3, "disagree": 0}, "mean_difference": -40.2, "mean_absolute_difference_as_percent_of_the_mean_size": 11.3, "mean_absolute_difference_in_changes_between_members_as_percent_of_their_mean_size": 25.6}, "r²SCAN-D4 against ωB97M-V": {"on_each_member's_sign": {"agree": 3, "disagree": 0}, "on_each_pair's_order": {"agree": 2, "disagree": 0, "too_close_to_tell": 1}, "mean_difference": -31.6, "mean_absolute_difference_as_percent_of_the_mean_size": 8.9, "mean_absolute_difference_in_changes_between_members_as_percent_of_their_mean_size": 50.1}, "ωB97M(2) against ωB97M-V": {"on_each_member's_sign": {"agree": 3, "disagree": 0}, "on_each_pair's_order": {"agree": 2, "disagree": 0, "too_close_to_tell": 1}, "mean_difference": -8.47, "mean_absolute_difference_as_percent_of_the_mean_size": 3.9, "mean_absolute_difference_in_changes_between_members_as_percent_of_their_mean_size": 49.1}, "CCSD(T) against ωB97M-V": {"on_each_member's_sign": {"agree": 3, "disagree": 0}, "on_each_pair's_order": {"agree": 3, "disagree": 0}, "mean_difference": -3.73, "mean_absolute_difference_as_percent_of_the_mean_size": 3.1, "mean_absolute_difference_in_changes_between_members_as_percent_of_their_mean_size": 44.5}}}, {"quantity": "the length of the bond that breaks, in Å", "methods_and_checks": ["Relaxed in PBE0-D3(BJ), in the DFT code. On 33 measured gas-phase bond lengths, PBE0-D3(BJ) is off by a mean of 0.009 Å (0.5%), and passes the marks that were set beforehand."], "members": [{"member": "ScCp2(CF3)", "PBE0-D3(BJ)": 2.247}, {"member": "YCp2(CF3)", "PBE0-D3(BJ)": 2.413}, {"member": "LaCp2(CF3)", "PBE0-D3(BJ)": 2.55}]}]}